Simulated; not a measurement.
{"formula": "MnZrSe3", "space_group": "P2_1/m", "property": "electric field gradients and quadrupole couplings", "method": {"name": "r²SCAN+rVV10", "program": "dft", "known_error": "In our tests on 74 crystals, none a known magnet or with a U, 83 quadrupole couplings lay typically 10% from the measured ones, but small ones can be far off, and in four salts with nearly degenerate d orbitals Fe's Mössbauer splittings were mostly 1.6 to 3 times too large."}, "notes": ["The gradients are for atoms at rest. Vzz is the tensor's principal value of largest size. A coupling is the size of eQVzz/h, for the isotope's tabulated quadrupole moment Q (Stone, IAEA, INDC(NDS)-0833, 2021). A site's number counts its element's sites in the structure's order.", "The gradients are those of the magnetic state, whose order, uneven filling of the orbitals or slight distortion can give a site a gradient or an asymmetry that the structure's symmetry forbids. Where it makes a site's atoms differ, the largest is given. An NQR line leaves out the hyperfine field of that order, which would split it.", "The remaining notes are on the crystal's structure and ground state.", "A non-collinear magnetic order, of which none was calculated, may be lower.", "Without a U, the gap in r²SCAN+rVV10 of a compound with moments on an open d shell can be several times too narrow.", "r²SCAN+rVV10 can choose the wrong magnetic order, or give one to a crystal that really has none."], "caution": "Some of these results are doubtful; see the notes after them.", "structure": {"cell": {"a": 6.672, "b": 3.812, "c": 9.355, "beta": 101.24}, "sites": [["Mn", "2e", 0.2052, 0.25, 0.4767], ["Zr", "2e", 0.358, 0.25, 0.8348], ["Se", "2e", -0.0184, 0.25, 0.6782], ["Se", "2e", 0.5347, 0.25, 0.3462], ["Se", "2e", 0.7429, 0.25, -0.007]], "relaxed_in": "r²SCAN+rVV10", "starting_structure": "a calculated one from the Alexandria database"}, "values": {"sites": {"Mn": {"Vzz_1e21_V_per_m2": -1.24, "asymmetry": 0.47, "Vzz_axis": "at 69° to its shortest bond (to Se)", "isotope": "55Mn", "quadrupole_coupling_size_MHz": 9.92, "highest_NQR_line_MHz": 2.86}, "Zr": {"Vzz_1e21_V_per_m2": 1.62, "asymmetry": 0.72, "isotope": "91Zr", "quadrupole_coupling_size_MHz": 6.88, "highest_NQR_line_MHz": 1.91}, "Se1": {"Vzz_1e21_V_per_m2": -3.6, "asymmetry": 0.95}, "Se2": {"Vzz_1e21_V_per_m2": 3.9, "asymmetry": 0.47}, "Se3": {"Vzz_1e21_V_per_m2": 1.74, "asymmetry": 0.12}}}, "ground_state": {"method": "r²SCAN+rVV10", "program": "dft", "energy_above_hull_meV_per_atom": 39, "magnetic_order": "antiferromagnetic"}, "notes_on_the_results": {"notes": ["By Löwdin's projections, Mn's d orbitals hold 5.37 electrons, and dxy + dx²−y² − (dxz + dyz)/2 − dz² is −0.03, with z along the axis of Vzz. These counts move charge from anions to cations, so they compare only between sites with like neighbours, and to about 0.03 electron. A positive imbalance makes Vzz more positive, but uneven p orbitals, which aren't counted, often outweigh it.", "Where the asymmetry is near 1, Vzz's sign and axis say little.", "The remaining notes are on the crystal's structure and ground state.", "The crystal's relaxation moved far from the starting structure."]}, "run_times": {"this_property": ["r²SCAN+rVV10 single point with electric field gradients (10 atoms, 180 k-points, spin-polarised): 45 s on 16 vCPUs (AMD EPYC).", "r²SCAN+rVV10 single point (10 atoms, 180 k-points, spin-polarised): 53 s on 16 vCPUs (AMD EPYC).", "Together these used 26 vCPU-minutes."]}}